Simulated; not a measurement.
{"film": "amorphous Ga–Zn oxide (Ga:Zn = 1:5)", "defect": "one or two trapped holes", "series": "Trapped holes in amorphous Ga–Zn oxide (Ga:Zn = 1:5), from site to site", "method": "Plane-wave PAW DFT in our DFT code, at the one k-point (¼, ¼, ¼) and at the film's own fixed lattice. r²SCAN found the structures, with the middle of a smooth cutoff at 330 eV in the searches and then at 540 eV. HSE06, DD-PBE0 and HISS are single points at those structures, at 510 eV. DD-PBE0 has 1/ε∞ = 0.288 of exact exchange, by the film's calculated ε∞, and HISS is a double range-separated hybrid. An even number of electrons was relaxed without spin, and then tested for a lower magnetic state in r²SCAN, but not in the hybrids. \"HSE06, relaxed\" is no single point, but has each structure converged again in HSE06. At each charge DFT relaxed starting structures about the site. Where a first round of those gave a form of the wanted sort, with an even number of electrons, a learned potential proposed more. The lowest form of that sort was taken, which needn't be the lowest in the cell. Where hops were searched, it then settled, step by step, into any lower minimum that it reaches with its charge kept, either over less than 0.2 eV or, if that minimum is no hop away, by a way no higher than its lowest hop. The film wasn't annealed about it. No atom comes or goes, and charge 0 is the perfect film. At +2 two O are bonded, as a peroxide. The first starts lay within about 3.5 Å of the chosen O, and were followed wherever they relaxed to. At +1 one hole is trapped, within 4.2 Å of the chosen O, and may lie on other atoms. A single hole counts as trapped if two atoms have at least 0.45 of its spin in r²SCAN, by Hirshfeld's moments. r²SCAN tends to spread a hole, and to distort the film too little about it. It may find none where a hybrid would, and the hybrids' single points may bind one too weakly. That, or a missed form, would make the correlation energy U too low. So a hole was also relaxed in HSE06 directly, with the metals pushed back from one O near the defect, and the spin set there. It began from r²SCAN's lowest minimum, or from the form with no hole, and r²SCAN's starts may include its result. In \"HSE06, relaxed\", levels and comparisons between sites take the lower of the two forms, unless that hole went over 4.2 Å away. Where it's over 0.1 eV the lower, those comparisons leave out the other methods' values that involve this charge, as a film's means always do. They leave out those values in every method where HSE06's hole didn't stay at the defect, and r²SCAN's lies over 0.2 eV above one that spread or went elsewhere. A formation energy has the Fermi level at the same method's conduction edge and has Kumagai and Oba's correction for a charge's images. A level (q/q′) is the Fermi level at which those charges' lowest forms tie. Unless they say otherwise, levels are counted from the same method's conduction edge in the perfect cell, with its atoms at rest, so a positive one is in the band. The valence edge is that cell's highest filled level, and a level under it means that the holes would rather be in the band. Two charges' forms may lie at different places, and what is calculated from both then includes the energy of that move. The edges are from a 2×2×2 mesh through Γ. Electrons that spread over more than a quarter of the atoms are the band's, and give no value. Atoms' charges and spins, lengths and harmonic wavenumbers are r²SCAN's, the last with all but the defect's own atoms held. A free energy adds the ideal gases, those atoms' modes and an O₂'s spin states, less the chosen O's three modes for each O of the film that those atoms include or replace, and no other change in the film's vibrations or edges. To see whether the glass itself had relaxed, each of r²SCAN's forms was undone and relaxed, which can miss a gain. A form one hop away wasn't, and may include one. It's the end of a hop that was recorded, and others may end lower. In, Ga and Zn count as bonded to O, F or N within 2.65, 2.35 and 2.5 Å, and to Cl within 0.35 more. Two anions are bonded within 2.1 Å, or 2.3 with Cl. A metal's count of O leaves out an added O₂. Its bond to O is broken or made if it passes that length by 0.15 Å on both sides. Coordinates are in Å from the middle of the defect's anions, or from the O that has most of a lone hole, as are a form's distances to the chosen site and to other forms. The film's change leaves out any atom that is added or taken out, with its bonds.", "film's_making": "The film is modelled by 7 cubic, periodic and stoichiometric cells of 150 atoms, with no surface and no hydrogen of their own. A learned potential cooled each from a melt, at 30 K/ps from 1,900 to 700 K, at no pressure. Most compositions were cooled more slowly, but those like this one then tend to crystallise. 1 more of this film's cells was dropped for beginning to crystallise. r²SCAN relaxed the cells to zero pressure, though a cube keeps a shear stress of about 1 GPa, and aged them: it put a vacancy (neutral, and +2) or a proton at each O, or a hydride beside each metal atom, relaxed, undid that and relaxed again, and kept any form that was over 0.04 eV lower with no O–O or metal–metal bond. A wider search can still find lower ones. A sputtered or ALD film isn't made so, and its structure may differ.", "known_errors": "At 30 sites of ten such defects in three compositions, r²SCAN's search was repeated with up to twice the starts and other random shakes. Of their 55 forms, 51 kept their energy within 0.05 eV. The other four differed by 0.3 to 0.5 eV (20 to 35% of r²SCAN's mean gap), two each way, so a search can miss a lower form. In cells four times as large, relaxed again in r²SCAN at the lower cutoff and with no new search, 55 formation energies moved by 0.13 eV, and 39 levels by 0.12 (root mean squares; both about 9% of that gap). Those of charged added O, of two holes and of two trapped electrons moved by up to 0.5. One lone hole spread further there. At the same structures, 16 r²SCAN levels differed in VASP by 0.04 eV, and 47 formation energies by 0.08 (root mean squares; 3 and 6% of that gap). From each method's conduction edge, 27 two-electron levels of added O, and of N, F or Cl in an O's place, lay on average 0.60 eV higher in r²SCAN than in the RPA with G₀W₀'s edge, and 0.42 higher in HSE06 (20 and 14% of G₀W₀'s gap). DD-PBE0's and HISS's differed from the RPA's by 2 and 4% of it (root mean squares).", "lab_check": "No energy or level of this defect in an amorphous film was compared with a measurement, so those and their trends with composition are unchecked. We found no sound measured energy of a peroxide of In, Ga or Zn. In crystals, the enthalpies of making Li₂O₂, SrO₂ and BaO₂ from their metals' oxides and O₂ were compared with measured ones, at 298 K and with r²SCAN's harmonic modes. HSE06's were too high by 0.29 eV for each added O (a root mean square; 49% of their size), which misses our bar of 0.2 eV, DD-PBE0's by 49%, HISS's by 41% and r²SCAN's by 27%. HSE06's changes between metals were off by 17% of the measured changes, within our bar of 50%. In crystalline β-Ga₂O₃ a spin resonance is put down to a hole that traps itself on one O, though that is disputed. r²SCAN's search found none there, which is a miss. HSE06's direct relaxation was added after that, and so doesn't count, but traps one, with its level 0.14 eV (3% of the gap) over the valence edge. HSE06's gap of amorphous InGaZnO₄ is 21% under measured ones, and DD-PBE0's and HISS's are 8 to 9% over.", "cell": {"atoms": "Ga12 Zn60 O78", "side_Å": 12.34, "film's_density_g/cm³": 5.27}, "site": "cell 5, site 141, an O that was chosen for having the largest share of its cell's highest filled level in r²SCAN", "that_O_in_the_perfect_film": {"its_metals_(and_how_many_O_each_has)": "Zn at 1.91 Å (4 O), Zn at 1.92 Å (4 O), Zn at 2.06 Å (4 O), Zn at 2.08 Å (5 O)", "Bader_charge_e": -1.3, "electron's_potential_energy_over_the_mean_at_O_eV": 0.55, "atoms_within_3.5_Å_of_it_xyz": "O 0.00 0.00 0.00; Zn -1.26 0.78 1.20; Zn 0.45 -1.87 -0.04; Zn -0.50 0.39 -1.96; Zn 1.95 0.58 -0.45; O 1.30 1.02 -2.21; O 2.41 -1.52 -0.59; Zn -2.55 -1.24 -0.74; O -2.42 0.42 -1.65; O 2.44 1.11 1.32; O -1.31 -2.68 -0.24; O -2.70 -0.66 1.25; O -0.30 1.54 2.74; O -0.49 -1.24 -3.10; Zn 1.19 2.51 1.94; O -2.35 2.34 0.82"}, "cell's_gap_eV": {"r²SCAN": 1.3, "HSE06": 2.52, "DD-PBE0": 3.59, "HISS": 3.4, "HSE06, relaxed": 2.54}, "calculated_static_permittivity_in_the_correction": 11.1, "charges": [{"charge": "+2", "starting_structures": "48, of which 8 shared their charge with a band, or had no bond to hold it", "it_is": "a peroxide ion", "bonds": ["O–O at 1.512 Å"], "its_anions": [{"atom": "O", "its_metals_(and_how_many_O_each_has)": "Zn at 1.99 Å (4 O), Zn at 2.07 Å (4 O), Zn at 2.08 Å (4 O)", "Bader_charge_e": -0.73}, {"atom": "O", "its_metals_(and_how_many_O_each_has)": "Zn at 2.08 Å (4 O), Zn at 2.13 Å (4 O), Zn at 2.16 Å (4 O)", "Bader_charge_e": -0.68}], "from_the_chosen_site_Å": 3.68, "film's_change": {"furthest_move": "O by 1.39 Å", "move_over_0.5_Å": "2 O and 3 Zn", "bonds_broken": "3 Zn–O", "bonds_made": "3 Zn–O"}, "atoms_within_3.5_Å_xyz": "O -0.35 -0.34 0.58; O 0.35 0.34 -0.58; Zn -2.02 -0.81 -0.58; Zn -0.84 2.03 -0.83; Zn -0.60 0.85 2.15; Zn 0.83 -1.36 -1.83; Zn 0.20 -2.33 0.78; Zn 2.20 1.32 -0.14; O -1.05 -2.14 -1.55; O -1.00 2.46 1.15; O -2.44 1.03 -1.22; O 1.75 -2.32 -0.46; O 2.83 0.17 1.26; Zn 2.76 -1.76 1.17", "its_own_atoms'_wavenumbers_cm⁻¹": [775, 506, 407, 361, 320, 233], "formation_energy_eV": {"r²SCAN": 3.7, "HSE06": 4.25, "DD-PBE0": 5.19, "HISS": 5.18, "HSE06, relaxed": 4.24}, "of_which_the_images'_correction_in_r²SCAN_eV": 0.47}, {"charge": "+1", "starting_structures": "12, of which 11 spread the hole over many atoms", "atoms_with_at_least_0.1_of_the_hole's_spin": [{"atom": "O", "its_metals_(and_how_many_O_each_has)": "Zn at 1.95 Å (4 O), Zn at 1.97 Å (4 O), Zn at 1.98 Å (4 O)", "Bader_charge_e": -0.93, "spin": 0.58}, {"atom": "O", "its_metals_(and_how_many_O_each_has)": "Zn at 1.86 Å (4 O), Zn at 1.90 Å (4 O), Zn at 1.91 Å (4 O)", "Bader_charge_e": -1.16, "spin": 0.21, "from_the_first_Å": 2.57}, {"atom": "O", "its_metals_(and_how_many_O_each_has)": "Ga at 1.83 Å (4 O), Zn at 1.89 Å (4 O), Zn at 2.00 Å (4 O)", "Bader_charge_e": -1.24, "spin": 0.11, "from_the_first_Å": 2.68}], "from_the_chosen_site_Å": 3.03, "film's_change": {"furthest_move": "O by 0.90 Å", "move_over_0.5_Å": "2 O and 3 Zn", "bonds_broken": "3 Zn–O", "bonds_made": "3 Zn–O"}, "atoms_within_3.5_Å_xyz": "O 0.00 0.00 0.00; Zn 1.61 0.75 0.80; Zn -1.38 1.38 0.21; Zn 0.13 -1.85 -0.70; O -1.31 -1.12 1.90; O 0.67 1.36 -2.21; O 1.11 2.60 0.87; O -0.37 -1.43 -2.59; Zn -2.62 -1.34 0.55; O -3.06 0.49 -0.19; O 1.08 -2.88 0.64; O 2.21 -0.36 2.29; Ga -0.53 0.34 -3.14; O -1.72 -2.67 -0.55; O -1.56 1.88 2.18; Zn 0.63 3.03 -1.10; O -1.28 3.03 -0.77; Zn -1.19 0.20 3.19; Zn -0.48 -2.83 1.94", "formation_energy_eV": {"r²SCAN": 1.89, "HSE06": 2.39, "DD-PBE0": 2.86, "HISS": 2.83, "HSE06, relaxed": 2.37}, "of_which_the_images'_correction_in_r²SCAN_eV": 0.08, "the_hole_as_it_relaxed_in_HSE06_directly,_with_that_method's_lengths_and_spins": {"atoms_with_at_least_0.1_of_the_hole's_spin": [{"atom": "O", "its_metals_(and_how_many_O_each_has)": "Zn at 1.92 Å (4 O), Zn at 1.93 Å (5 O), Zn at 1.96 Å (5 O)", "spin": 0.44}, {"atom": "O", "its_metals_(and_how_many_O_each_has)": "Zn at 1.98 Å (4 O), Zn at 2.01 Å (4 O), Zn at 2.10 Å (5 O), Zn at 2.11 Å (5 O)", "spin": 0.38, "from_the_first_Å": 2.47}], "from_the_chosen_site_Å": 2.64, "from_the_other_charges'_forms_Å": {"+2": 5.7}, "film's_change": {"furthest_move": "Zn by 0.21 Å"}, "formation_energy_eV": {"HSE06, relaxed": 2.35}}}], "between_the_charges'_forms_in_r²SCAN_Å": {"+2 and +1": 1.3}, "levels_from_the_conduction_edge_eV": {"(+2/0)": {"r²SCAN": -1.85, "HSE06": -2.12, "DD-PBE0": -2.6, "HISS": -2.59, "HSE06, relaxed": -2.12}, "(+2/+1)": {"r²SCAN": -1.81, "HSE06": -1.86, "DD-PBE0": -2.33, "HISS": -2.35, "HSE06, relaxed": -1.89}, "(+1/0)": {"r²SCAN": -1.89, "HSE06": -2.39, "DD-PBE0": -2.86, "HISS": -2.83, "HSE06, relaxed": -2.35}}, "those_levels_over_the_valence_edge_eV": {"(+2/0)": {"r²SCAN": -0.55, "HSE06": 0.4, "DD-PBE0": 0.99, "HISS": 0.81, "HSE06, relaxed": 0.42}, "(+2/+1)": {"r²SCAN": -0.51, "HSE06": 0.66, "DD-PBE0": 1.26, "HISS": 1.04, "HSE06, relaxed": 0.65}, "(+1/0)": {"r²SCAN": -0.58, "HSE06": 0.13, "DD-PBE0": 0.73, "HISS": 0.57, "HSE06, relaxed": 0.19}}, "correlation_energy_U,_the_second_electron's_level_less_the_first's_eV": {"r²SCAN": -0.08, "HSE06": -0.53, "DD-PBE0": -0.53, "HISS": -0.47, "HSE06, relaxed": -0.45}, "notes": ["At charge +1, r²SCAN's search also reached a form that is 0.46 eV lower, but isn't counted, as it spreads its hole over many atoms.", "In r²SCAN the level (+2/0) is under the valence edge, so that charge's holes would rather be in the band.", "In r²SCAN the level (+2/+1) is under the valence edge, so that charge's holes would rather be in the band.", "In r²SCAN the level (+1/0) is under the valence edge, so that charge's holes would rather be in the band."], "note_on_the_runs": "A run of rough relaxations has up to four, with the time of all and the steps of the longest.", "run_times": ["rough r²SCAN relaxations of a search, in our DFT code, 34 runs (150 atoms): 62 to 2,051 s each on 4 vCPUs (AMD EPYC, Intel Xeon).", "relaxations with a learned potential, and not DFT (150 atoms): 5 s on one shared H100.", "r²SCAN relaxation and single point, in our DFT code, 5 runs (150 atoms): 154 to 565 s each on 8 vCPUs (AMD EPYC, Intel Xeon).", "single points in HSE06, DD-PBE0, HISS, with the search for lower states, in our DFT code, 2 runs (150 atoms): 33 to 76 s each on one H100.", "HSE06 relaxation and single point, in our DFT code, 3 runs (150 atoms): 19 to 53 s each on one H100.", "r²SCAN force constants by finite differences, in our DFT code, 2 runs (150 atoms): 158 to 277 s each on 8 vCPUs (AMD EPYC).", "single points in HSE06, DD-PBE0, HISS, with the search for lower states, in our DFT code (150 atoms): 496 s on 16 vCPUs (AMD EPYC).", "HSE06 relaxation and single point, in our DFT code (150 atoms): 290 s on 16 vCPUs (AMD EPYC).", "single points in r²SCAN, HSE06, DD-PBE0, HISS, with the search for lower states, in our DFT code (150 atoms): 4,962 s on 16 vCPUs (Intel Xeon).", "single points in HSE06, with the search for lower states, in our DFT code (150 atoms): 33 s on one H100."]}